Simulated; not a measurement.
{"formula": "CaPaCl6", "space_group": "R-3", "property": "refractive index and optical absorption", "method": {"name": "r²SCAN+rVV10 by independent particles, moved to HSE06's gap, without excitons, local fields, phonons or spin–orbit coupling", "program": "dft", "known_error": "We have no test on magnets, and in our tests on 54 other crystals with direct gaps over 1.2 eV, it missed the refractive index measured below the gap by 3% on average."}, "notes": ["Spin–orbit coupling, which is left out, splits a partly filled f shell, and may change the gap and this spectrum markedly.", "The onsets share the error of HSE06's gap. We have no test on such magnets, and in our tests on four magnetic dioxides of actinides HSE06 missed the measured gap by 0.3 eV on average.", "Coordinates of k are in the reciprocal axes of the conventional cell.", "The remaining notes are on the crystal's structure and ground state.", "Few compounds of Pa have been made, so a missing competing phase is likelier than usual.", "A partly filled 5f shell has several states in r²SCAN, and a calculation can end in one that is up to 0.1 eV per atom above the lowest, with another gap and another ranking of the magnetic orders.", "r²SCAN puts the filled 5f levels of protactinium too high and the empty ones too low, so the real gap may be much wider than r²SCAN's, as it was by 1.5 to 2 eV in our tests of three dioxides.", "With spin–orbit coupling a gap in r²SCAN+rVV10 is usually too narrow, so it needn't be nearer the real one than the gap without.", "r²SCAN+rVV10 can choose the wrong magnetic order, or give one to a crystal that really has none."], "caution": "Some of these results are doubtful; see the notes after them.", "values": {"refractive_index_at_long_wavelengths": 1.72, "electronic_permittivity": 2.97, "refractive_index_at_589_nm": 1.75, "birefringence_at_long_wavelengths": 0.0, "birefringence_at_589_nm": 0.001, "abbe_number": 44, "onset_of_direct_absorption_at_1_per_μm_eV": 4.74, "onset_above_band_gap_eV": 1.39, "onset_of_direct_absorption_at_10_per_μm_eV": 6.49, "direct_absorption_at_589_nm_per_μm": 0, "efficiency_of_an_ideal_solar_cell_0.5_μm_thick_by_direct_absorption_percent": 0.3}, "structure": {"cell": {"a": 6.545, "c": 18.582}, "sites": [["Ca", "3a", 0, 0, 0], ["Pa", "3b", 0, 0, 0.5], ["Cl", "18f", 0.0077, 0.3309, 0.2491]], "relaxed_in": "r²SCAN+rVV10", "starting_structure": "a calculated one from the Alexandria database"}, "ground_state": {"method": "r²SCAN+rVV10", "program": "dft", "energy_above_hull_meV_per_atom": 23, "magnetic_order": "ferromagnetic", "kind_of_order_is_decided_in_this_method": false}, "notes_on_the_results": {"notes": ["Every transition is moved up by 2.10 eV, which makes the least direct gap 3.35 eV, as in HSE06. That is also its band gap.", "The transition across r²SCAN+rVV10's least direct gap, at the zone-boundary point k = (0.5, 0, 0.5), is forbidden or nearly so: its Kane energy 2|p|²/m is under 0.01 eV. No transition at that point up to 3.0 eV higher has a mean Kane energy of 1 eV.", "Direct absorption that is under 1 per μm, but can still matter in a thick piece, begins at the least direct gap of 3.35 eV.", "Some polarisation reaches 1 per μm at 3.47 eV, but from 3.82 to 4.71 eV none does, and only at 4.84 eV do they all. By axis, it is first reached at 3.47 eV across c and 4.84 eV along c. In between, the strongest absorption falls back to 0.00 per μm, at 3.98 eV.", "Up to 10 eV, the mean ε₂, smoothed by 0.1 eV, has peaks of 0.39 at 5.0 eV, 2.2 at 7.0 eV, 5.1 at 8.7 eV and 3.7 at 9.4 eV.", "The shift exceeds the gap that it corrects, so the strength of the absorption near the edge is uncertain. Where that absorption is strong, the index is uncertain too, even at long wavelengths. In a magnet one shift for all transitions is crude, and those within an ion's own shell, which colour many such crystals, are missing. With Pa, spin–orbit coupling could lower the edge by anything from almost nothing to about 1.2 eV, and no value from this spectrum is corrected for that. If p, d or f levels of Pa form a band edge, spin–orbit coupling mixes them, which can brighten a weak or forbidden transition, though not one that parity forbids, and can shrink the spread between polarisations. r²SCAN+rVV10 misplaces the f levels of Pa, so the transitions from or to them are unreliable.", "A weaker band lies below the main absorption, and the onset at 1 per μm may be either's.", "The remaining notes are on the crystal's structure and ground state.", "The ground state's moments on protactinium are the spins alone, without the orbital moments that spin–orbit coupling brings. The real moments on protactinium, and their order, may be quite different, or they may vanish.", "The magnetic order is undecided, since the lowest states are too close to rank with confidence.", "The gap depends on the order: in r²SCAN+rVV10 and on the same k-points, another state, with opposed spins and no net moment, has a gap that is 0.05 eV wider."]}, "run_times": {"this_property": ["HSE06 single point with band energies, 2 runs (8 atoms, 50 k-points, bands at 2 k-points, spin-polarised): 67 s to 3.0 min each on 16 vCPUs.", "PBEsol+U single point, 2 runs (8 atoms, 16 k-points, spin-polarised): 5 to 8 s each on 4 vCPUs (Intel Xeon).", "PBEsol+U search for the lowest filling of the orbitals (8 atoms, 16 k-points, spin-polarised, light settings): 11 s on 4 vCPUs (Intel Xeon).", "r²SCAN+rVV10 single point with independent-particle optics, 2 runs (8 atoms, 196 k-points, spin-polarised): 42 s (1 k-point for the optics, 31 empty bands) and 2.0 min (59 empty bands, k·p interpolation between the k-points) on 16 vCPUs (Intel Xeon).", "Together these used 1.8 vCPU-hours."]}}